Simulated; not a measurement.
{"formula": "K3OsH7", "space_group": "Fmm2", "property": "relaxed structure and formation energy", "method": {"name": "r²SCAN", "program": "dft", "known_error": "On compounds other than oxides and halides in our tests, it missed measured formation enthalpies by 0.06 eV per atom and volumes by 1.6% on average. Its competing phases and elements may have used any of our builds. Put on one zero, their energies agreed within 0.13 meV per atom in nine of ten, but about one magnetic run in fifty ended in another state."}, "notes": ["A learned potential took the relaxation's first steps, and DFT finished it. No distortion of lower symmetry was looked for, except any that an order of spins or orbitals brings, so the crystal may be unstable against one.", "The values with spin–orbit coupling rest on a further run, with no atom moved. All the others leave it out.", "The hull is built from a list of measured and predicted phases of these elements, in the same method. Most of those were relaxed by a learned potential and then loosely by DFT, which in a few left the potential's cell as it was.", "In our tests the cohesive energies of 22 transition metals missed by 0.4 eV per atom on average, and a compound carries its elements' errors in proportion.", "The formation energy leaves out zero-point energy, which matters with so much hydrogen.", "A label such as K1 counts that element's sites, in the structure's order.", "The formation energy is relative to bcc K, hcp Os and H₂ molecules.", "The gap in r²SCAN is typically 20 to 30% too narrow, by our tests.", "With spin–orbit coupling a gap in r²SCAN is usually too narrow, so it needn't be nearer the real one than the gap without."], "values": {"formation_energy_eV_per_atom": -0.35, "energy_above_hull_meV_per_atom": 8, "cohesive_energy_eV_per_atom": 2.81, "band_gap_eV": 3.16, "gap_is_direct": false, "least_direct_gap_eV": 3.19, "density_g_per_cm3": 3.48, "volume_Å3_per_atom": 13.63, "magnetic_order": "none", "formation_energy_with_spin_orbit_eV_per_atom": -0.347, "band_gap_with_spin_orbit_eV": 3.04, "least_direct_gap_with_spin_orbit_eV": 3.04, "dimensions_of_bonding": 3, "is_polar": true, "nearest_neighbours_Å": {"Os–H": 1.66, "K–H": 2.55}, "neighbours": {"K1": "7 H at 2.55 to 2.73 Å", "K2": "10 H at 2.56 to 3.06 Å", "Os": "7 H at 1.66 to 1.73 Å [OsH₇ pentagonal bipyramid]", "H1": "1 Os at 1.69 Å and 5 K (1 at 2.55 and 4 at 3.06 Å)", "H2": "1 Os at 1.73 Å and 5 K (1 at 2.70, 2 at 2.92 and 2 at 2.98 Å)", "H3 and H4": "1 Os at 1.66 to 1.68 Å and 3 K at 2.56 to 2.77 Å"}, "shortest_distances_of_other_pairs_Å": {"K–K": 3.59, "K–Os": 3.63}, "lowest_mixture_of_other_formulas": [{"formula": "K4OsH6", "space_group": "R-3c", "share_of_atoms": 0.75, "formation_energy_eV_per_atom": -0.257, "structure_is_by_analogy": true}, {"formula": "H2", "share_of_atoms": 0.227}, {"formula": "Os", "share_of_atoms": 0.023}], "energy_above_that_mixture_meV_per_atom": -157}, "structure": {"cell": {"a": 8.327, "b": 8.837, "c": 8.149}, "sites": [["K", "4a", 0, 0, 0], ["K", "8b", 0.25, 0.25, 0.2358], ["Os", "4a", 0, 0, 0.4804], ["H", "4a", 0, 0, 0.6873], ["H", "8c", 0, 0.1955, 0.4808], ["H", "8d", 0.1141, 0, 0.3138], ["H", "8d", 0.193, 0, 0.5388]], "relaxed_in": "r²SCAN", "before_relaxation": {"source": "a calculated one from the Alexandria database", "space_group": "Fmm2", "cell": {"a": 8.3, "b": 8.835, "c": 8.132}, "sites": [["K", "4a", 0, 0, 0], ["K", "8b", 0.25, 0.25, 0.2371], ["Os", "4a", 0, 0, 0.4819], ["H", "4a", 0, 0, 0.6902], ["H", "8c", 0, 0.1966, 0.4824], ["H", "8d", 0.1155, 0, 0.3138], ["H", "8d", 0.1946, 0, 0.5411]]}}, "notes_on_the_results": {"notes": ["The crystal lies 8 meV per atom above another structure of this formula, one built by analogy with a form of Na₃OsH₇, in space group P4_2/mnm. That structure has a formation energy of −0.358 eV per atom and 15.1 Å³ per atom, and is listed with 44 atoms in its primitive cell. On its own mesh of k-points, that structure's gap is 2.5 eV in r²SCAN.", "The relaxed crystal is itself among the listed phases, one from Alexandria.", "No moments survive from a start with parallel spins.", "The band gap is indirect, from the zone-boundary point k = (0, 0, 1) to the zone-boundary point k = (0, 1, 0). The least direct gap lies at the zone-boundary point k = (0, 1, 0). Here k is in the reciprocal axes of the conventional cell."]}, "run_times": {"relaxation_and_ground_state": ["The learned potential PET-MAD, first guess at the structure, which DFT may not use (11 atoms): 11 s on 4 vCPUs (Intel Xeon).", "r²SCAN single point, 3 runs (11 atoms): from 7 s (4×4×4 k-mesh) to 13 s (245 k-points) on 4 vCPUs (AMD EPYC), summing to 29 s.", "r²SCAN relaxation (11 atoms, 4×4×4 k-mesh, 6 steps): 12 s on 4 vCPUs (AMD EPYC).", "r²SCAN single point with band energies, 2 runs (11 atoms, 4×4×4 k-mesh): 10 s (bands at 23 k-points) and 12 s (bands at 89 k-points) on 4 vCPUs (AMD EPYC).", "r²SCAN+SOC single point with band energies (11 atoms, 4×4×4 k-mesh, bands at 7 k-points): 13 s on 4 vCPUs (AMD EPYC).", "r²SCAN+SOC single point with band energies (11 atoms, 4×4×4 k-mesh, with a search for the band edges over many further k-points): 6 s on 16 vCPUs (AMD EPYC).", "Together these used 7.4 vCPU-minutes."]}}